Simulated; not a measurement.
{"formula": "Pd3AgHg2", "space_group": "Cmmm", "property": "optical response and colour of a metal", "method": {"name": "r²SCAN", "program": "dft", "known_error": "In our tests on 21 metals, its reflectance near 633 nm missed the measured one by 4 percentage points in the median, but by 19 to 28 in copper, TiN and AuAl₂, and in an earlier test by 38 in VN."}, "notes": ["The spectrum is that of independent particles, without local fields or spin–orbit coupling. The free electrons' damping isn't calculated, but taken as 0.1 eV. The transitions between bands are smeared by 0.1 eV, and their lifetimes, which would smooth peaks and dips, are left out.", "A reflectance is a flat surface's at normal incidence, and the colour is that of its mirror reflection in daylight. They and ε are means over polarisations. The film is free-standing and has that mean ε, and the sunlight is AM1.5G. The sphere is far smaller than the wavelength, and a value for a range is a mean over photon energy.", "The lowest plasmon is taken as the first energy at which ε₁ rises through zero with an ε₂ under 2, or under 5 if that zero is sharp."], "caution": "The crystal's structure or ground state is in some doubt; see the notes after the results.", "values": {"unscreened_plasma_energy_of_free_electrons_eV": 6.15, "least_unscreened_plasma_energy_over_polarisations_eV": 5.46, "polarisation_of_plasmon_and_onset": "along c", "lowest_plasmon_eV": null, "interband_onset_eV": null, "reflectance_percent": {"450 nm": 52, "550 nm": 54, "633 nm": 58, "650 nm": 59}, "permittivity_at_633_nm": {"ε1": -5.4, "ε2": 15}, "interband_ε2": {"0.5 eV": 43, "0.75 eV": 20, "1 eV": 13, "1.25 eV": 18, "1.5 eV": 18, "2 eV": 14, "3 eV": 8.4, "5 eV": 5.2}, "plasmonic_quality_−ε1/ε2_at_633_nm": 0.37, "colour_CIELAB": {"L*": 79, "a*": 0, "b*": 3, "C*": 3}, "sunlight_absorbed_by_an_opaque_piece_percent": 36, "daylight_through_a_10_nm_film_percent": 30, "width_of_hyperbolic_range_eV": 0.0, "absorption_of_a_small_sphere_in_water_um2_per_um3": {"400 to 700 nm": 23, "700 to 1350 nm": 5.8}, "mean_interband_ε2_from_800_to_2500_nm": 20}, "structure": {"cell": {"a": 4.286, "b": 12.924, "c": 3.683}, "sites": [["Pd", "2a", 0, 0, 0], ["Pd", "4i", 0, 0.3312, 0], ["Ag", "2c", 0.5, 0, 0.5], ["Hg", "4j", 0, 0.1614, 0.5]], "relaxed_in": "r²SCAN", "starting_structure": "a guess, made by putting other elements into another crystal's structure, and relaxing or resizing it with learned potentials"}, "ground_state": {"method": "r²SCAN", "program": "dft", "energy_above_hull_meV_per_atom": 0, "magnetic_order": "none"}, "notes_on_the_results": {"notes": ["The free electrons' plasma energy is 6.15 eV (5.5 along a, 5.6 along b and 7.3 along c). The plasmon is given for light polarised along c, where the crystal conducts best. That polarisation's ε₁ first rises through zero at 6.63 eV, but with an ε₂ of 3.8 that is too damped to count as a plasmon. With such a loss a zero counts only if its width is under a fifth of its energy, and this one's width is more than that energy. That polarisation has no plasmon up to 24 eV.", "Up to 8 eV, the mean ε₂ of the transitions between bands has a local peak of 19 at 1.4 eV. For light polarised along c, the ε₂ of the transitions between bands is already over 1 at 0.3 eV, the lowest energy that is looked at, so no onset is given.", "At 633 nm, depending on the polarisation, it reflects 57% along a, 57% along b and 60% along c, a contrast of 4 points by the unrounded values.", "The absorption of a small sphere of it in water has no strong, clear peak between 0.5 and 5 eV, but rises to 77 μm² per μm³ by 5 eV. The sphere's plasmon needs ε₁ near −3.5 and a small ε₂.", "From 5.90 eV to 6.98 eV, ε₁ is negative for one polarisation and positive for another, and that is the widest of several such stretches. But to count as hyperbolic it has to be larger in size than ε₂ in both, and no such range is 0.05 eV wide. Within that stretch it comes nearest at 6.11 eV, where ε is 0.14 + 4.3i along a, −0.13 + 4.3i along b and −0.14 + 4.0i along c.", "The remaining notes are on the crystal's structure and ground state.", "Learned potentials relaxed some other structures of this formula and put them higher, and DFT didn't calculate them, so one may still be lower."]}, "run_times": {"this_property": ["r²SCAN single point with independent-particle optics (6 atoms, 576 k-points, 288-point k-mesh for the optics, 104 bands, k·p interpolation between the k-points): 1.8 min on 4 vCPUs (Intel Xeon)."]}}